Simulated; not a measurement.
{"formula": "BaBi2Al4O12", "space_group": "I4/m", "property": "electric field gradients and quadrupole couplings", "method": {"name": "r²SCAN", "program": "dft", "known_error": "In our tests on 74 crystals, 83 quadrupole couplings of various elements lay typically 10% from the measured ones, and within 25% four times in five, though small ones can be far off."}, "notes": ["The gradients are for atoms at rest. Vzz is the tensor's principal value of largest size. A coupling is the size of eQVzz/h, for the isotope's tabulated quadrupole moment Q (Stone, IAEA, INDC(NDS)-0833, 2021, and for Bi arXiv:2503.19488). A site's number counts its element's sites in the structure's order. The gradients are calculated with harder PAW data than usual, which can change the gradients at elements other than Bi by about a tenth.", "Spin–orbit coupling is left out, which can move the gradients at and beside Bi. In our tests it moved some heavy elements' by next to nothing, and Bi's in Bi₂Se₃ by over half.", "The remaining notes are on the crystal's structure and ground state.", "The gap in r²SCAN is typically 20 to 30% too narrow, by our tests."], "caution": "Some of these results are doubtful; see the notes after them.", "values": {"sites": {"Ba": {"Vzz_1e21_V_per_m2": 15.2, "asymmetry": 0.0, "isotope": "137Ba", "quadrupole_coupling_size_MHz": 86.8, "highest_NQR_line_MHz": 43.4}, "Bi": {"Vzz_1e21_V_per_m2": 14.1, "asymmetry": 0.7, "Vzz_axis": "at right angles to c", "isotope": "209Bi", "quadrupole_coupling_size_MHz": 143, "highest_NQR_line_MHz": 22.9}, "Al": {"Vzz_1e21_V_per_m2": 1.15, "asymmetry": 0.29, "isotope": "27Al", "quadrupole_coupling_size_MHz": 4.06, "highest_NQR_line_MHz": 1.2}, "O1": {"Vzz_1e21_V_per_m2": 5.5, "asymmetry": 0.4, "isotope": "17O", "quadrupole_coupling_size_MHz": 3.4, "highest_NQR_line_MHz": 0.992}, "O2": {"Vzz_1e21_V_per_m2": 9.51, "asymmetry": 0.75, "isotope": "17O", "quadrupole_coupling_size_MHz": 5.88, "highest_NQR_line_MHz": 1.62}, "O3": {"Vzz_1e21_V_per_m2": 9.17, "asymmetry": 0.93, "isotope": "17O", "quadrupole_coupling_size_MHz": 5.68, "highest_NQR_line_MHz": 1.52}, "O4": {"Vzz_1e21_V_per_m2": 6.88, "asymmetry": 0.46, "isotope": "17O", "quadrupole_coupling_size_MHz": 4.26, "highest_NQR_line_MHz": 1.23}}}, "structure": {"cell": {"a": 10.027, "c": 9.006}, "sites": [["Ba", "4e", 0, 0, 0.2158], ["Bi", "8h", 0.1562, 0.3523, 0], ["Al", "16i", 0.1506, 0.6693, 0.166], ["O", "8h", 0.1435, 0.8008, 0], ["O", "8h", 0.152, 0.5573, 0], ["O", "16i", 0.0345, 0.3277, 0.1855], ["O", "16i", 0.1589, 0.7988, 0.3279]], "relaxed_in": "r²SCAN", "starting_structure": "a guess, made by putting other elements into another crystal's structure, and relaxing or resizing it with learned potentials"}, "ground_state": {"method": "r²SCAN", "program": "dft", "energy_above_hull_meV_per_atom": 11, "magnetic_order": "none"}, "notes_on_the_results": {"notes": ["By Löwdin's projections, Bi's p orbital along the axis of Vzz holds 0.54 electrons, and the two across it 0.55 each on average. These counts move charge from anions to cations, so they compare only between sites with like neighbours, and to about 0.03 electron. In our tests an imbalance of under 0.2 electron followed the gradient poorly.", "Where the asymmetry is near 1, Vzz's sign and axis say little."]}, "run_times": {"this_property": ["r²SCAN single point with electric field gradients (38 atoms, 96 k-points, 800 eV cutoff): 32 s on 16 vCPUs (AMD EPYC).", "r²SCAN single point (38 atoms, 96 k-points): 17 s on 16 vCPUs (AMD EPYC).", "Together these used 13 vCPU-minutes."]}}